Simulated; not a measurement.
{"formula": "La5Au2", "space_group": "C2/c", "property": "surface energy and work function", "of": {"face": "(1 1 0)", "termination": "La, with Au at 1.11 Å beneath it as cut"}, "method": {"name": "r²SCAN on a slab", "program": "dft", "known_error": "In our r²SCAN tests, work functions were 0.2 eV too low on average and up to 0.7 (37 faces of 16 crystals), and five elements' mean surface energies within 21% of measurement; compounds' are untested."}, "notes": ["The surface stress is rough: in our test on one face of a metal, it went from 0.8 to 1.9 N/m with the mesh and the thickness.", "The cut breaks 18.5 La–La (3.76 to 4.01 Å) and 8.5 La–Au (3.06 to 3.45 Å) bonds per nm², for the two new faces together.", "The slab is bare and stoichiometric. A learned potential (PET-OMat) chose its cut and starting positions, from which r²SCAN relaxed it, with its middle held. A reconstruction may have been missed, and no other thickness was tried.", "The values leave out spin–orbit coupling."], "structure": {"cell": {"a": 17.91, "b": 7.053, "c": 7.352, "beta": 95.74}, "sites": [["La", "4e", 0, 0.0633, 0.25], ["La", "8f", 0.0909, 0.3883, 0.9485], ["La", "8f", 0.2227, 0.0617, 0.3075], ["Au", "8f", 0.112, 0.1985, 0.5716]], "relaxed_in": "r²SCAN", "starting_structure": "a calculated one from the Alexandria database", "slab": {"atoms": 28, "thickness_A": 13.1, "surface_cell": {"a": 7.35, "b": 9.62, "gamma": 95.3}}}, "values": {"surface_energy_J_per_m2": 0.93, "work_function_eV": 2.66, "tensile_surface_stress_averaged_over_directions_N_per_m": 0.8, "outer_atoms_move_out_from_slab_middle_A": {"La": -0.41}}, "ground_state": {"method": "r²SCAN", "program": "dft", "energy_above_hull_meV_per_atom": 24, "magnetic_order": "none"}, "run_times": {"this_property": ["The learned potential PET-OMat, first guess at the structure, which DFT may not use (14 atoms): 12 s on 4 vCPUs (AMD EPYC).", "The learned potential PET-OMat, screening and relaxations of candidate slabs, 3 runs (at most 112 atoms): from 60 s (1 face) to 6.7 min (15 faces) on 16 vCPUs (AMD EPYC), summing to 9.0 min.", "r²SCAN relaxation in a fixed cell, 2 runs (cell with vacuum): 65 s (28 atoms, 30 k-points, 5 steps) and 5.7 min (56 atoms, 15 k-points, 12 steps) on 16 vCPUs (AMD EPYC).", "r²SCAN single point, 4 runs: from 75 s (28 atoms, 64 k-points, cell with vacuum) to 6.2 min (28 atoms, 256 k-points) on 16 vCPUs, summing to 15 min.", "r²SCAN single point (14 atoms, 8×8×8 k-mesh): 4 s on one H100 GPU.", "r²SCAN relaxation in a fixed cell, 2 runs (28 atoms, cell with vacuum): 2.2 min (20 k-points, 5 steps) and 2.4 min (24 k-points, 6 steps) on 16 vCPUs (Intel Xeon).", "r²SCAN single point, 3 runs: from 86 s to 4.6 min (both of those: 28 atoms, 48 k-points, cell with vacuum) on 16 vCPUs (Intel Xeon), summing to 7.8 min.", "Together these used 12 vCPU-hours and 4 s of an H100.", "These runs were for 4 cuts of its faces together."]}}